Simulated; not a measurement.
{"formula": "Rb2TlInF6", "space_group": "Fm-3m", "property": "orbital make-up of the electronic states", "method": {"name": "r²SCAN, with Löwdin's projections of the states", "program": "our DFT code", "known_error": "In our tests on 61 crystals, our DFT code and VASP agreed within 0.05 eV on a centre and 1 point on a share nine times in ten, but another choice of orbitals often changes a share by 10 to 60% of itself, and typically moves a centre by 0.1 eV, or by 0.3 for an early metal's d and 0.7 for a metal's p."}, "notes": ["Our DFT code projects the states on free atoms' orbitals, made orthogonal by Löwdin's method, and our own script averages over energy, so counts and shares are approximate.", "A shell's centre is the mean energy of the middle 80% of its filled states, over all its element's atoms, and its marks are the means around their 10% and 90% points. Its count includes its share of the bonds, so a formally empty shell has one too.", "What a shell has below the lowest energy that is counted, as in the 2s bands of N, O and F, is left out, so its count can be short.", "Energies are from the valence-band top, and states are counted down to −12 eV, or −17 for Rb 4p, Tl 6s and In 5s. A shell may have gaps between its marks, so its centre is a mean and needn't be a level. Weight in a distant band can pull a mark far out, and the centre too.", "The shares of the highest filled and the lowest empty state are means over any states that are degenerate with them. Those within 0.3 eV can differ, since a flatter band nearby can outweigh that state.", "The rest of the states lies in shells that aren't named, such as most elements' outer s, or in no orbital, as between the atoms. Most metals' empty p shells aren't projected on, so their neighbours' counts and shares take in part of that weight.", "These states are calculated without spin–orbit coupling, which would split In 5p, Rb 4p and Tl 6p.", "The remaining notes are on the crystal's structure and ground state.", "Without spin–orbit coupling, the gap in r²SCAN of a halide of Tl or Pb is typically about 10% too narrow.", "With spin–orbit coupling a gap in r²SCAN is usually too narrow, so it needn't be nearer the real one than the gap without."], "values": {"filled_shells": {"Rb 4p": {"electrons_per_atom": 6.0, "centre_eV": -9.79, "lower_mark_eV": -9.8, "upper_mark_eV": -9.7}, "Tl 6s": {"electrons_per_atom": 1.8, "centre_eV": -2.05, "lower_mark_eV": -5.5, "upper_mark_eV": -0.1}, "Tl 6p": {"electrons_per_atom": 0.4, "centre_eV": -3.79, "lower_mark_eV": -7.5, "upper_mark_eV": -2.8}, "In 5s": {"electrons_per_atom": 0.4, "centre_eV": -5.87, "lower_mark_eV": -6.3, "upper_mark_eV": -4.0}, "In 5p": {"electrons_per_atom": 0.6, "centre_eV": -4.12, "lower_mark_eV": -6.3, "upper_mark_eV": -2.4}, "F 2p": {"electrons_per_atom": 5.6, "centre_eV": -3.15, "lower_mark_eV": -4.7, "upper_mark_eV": -2.6}}, "shares_within_0.3_eV_of_the_valence_band_top_percent": {"Tl 6s": 53, "F 2p": 41, "In 5p": 2, "the rest": 4}, "shares_within_0.3_eV_of_the_conduction_band_bottom_percent": {"Tl 6p": 37, "In 5s": 23, "F 2p": 9, "Tl 6s": 2, "the rest": 29}, "shares_of_the_highest_filled_state_percent": {"Tl 6s": 52, "F 2p": 44, "In 5s": 1, "the rest": 3}, "shares_of_the_lowest_empty_state_percent": {"Tl 6p": 39, "In 5s": 24, "F 2p": 8, "the rest": 30}}, "structure": {"cell": {"a": 9.346}, "sites": [["Rb", "8c", 0.25, 0.25, 0.25], ["Tl", "4a", 0, 0, 0], ["In", "4b", 0.5, 0.5, 0.5], ["F", "24e", 0.2782, 0, 0]], "relaxed_in": "r²SCAN", "starting_structure": "a calculated one from the Materials Project"}, "ground_state": {"method": "r²SCAN", "program": "our DFT code", "energy_above_hull_meV_per_atom": 31, "magnetic_order": "none"}, "notes_on_the_results": {"notes": ["The highest energy at which Rb 4p holds most of the states is −9.67 eV, and the next band begins 0.45 eV above that."]}, "run_times": {"this_property": ["Our DFT code, r²SCAN single point with density of states (10 atoms, 5×5×5 k-mesh, 11×11×11 k-mesh for the density of states): 10 s on 16 vCPUs (Intel Xeon)."]}}